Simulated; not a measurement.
{"formula": "ZrPdPtAu", "space_group": "I-4m2", "property": "orbital make-up of the electronic states", "method": {"name": "r²SCAN, with Löwdin's projections of the states", "program": "our DFT code", "known_error": "In our tests on 61 crystals, our DFT code and VASP agreed within 0.05 eV on a centre and 1 point on a share nine times in ten, but another choice of orbitals often changes a share by 10 to 60% of itself, and typically moves a centre by 0.1 eV, or by 0.3 for an early metal's d and 0.7 for a metal's p."}, "notes": ["Our DFT code projects the states on free atoms' orbitals, made orthogonal by Löwdin's method, and our own script averages over energy, so counts and shares are approximate.", "A shell's centre is the mean energy of the middle 80% of its filled states, over all its element's atoms, and its marks are the means around their 10% and 90% points. Its count includes its share of the bonds, so a formally empty shell has one too.", "Energies are from the Fermi level, and states are counted down to −12 eV, or −17 for Zr 4d. A shell may have gaps between its marks, so its centre is a mean and needn't be a level. Weight in a distant band can pull a mark far out, and the centre too.", "Densities of states are of both spins, and are converged to about 5%, except beside narrow peaks and in dips. Those at the Fermi level are averaged over about 0.1 eV, so beside a steep edge they take in its tail.", "The rest of the states lies in shells that aren't named, such as most elements' outer s, or in no orbital, as between the atoms. Most metals' empty p shells aren't projected on, so their neighbours' counts and shares take in part of that weight.", "These states are calculated without spin–orbit coupling, which would split Au 5d and Pt 5d."], "structure": {"cell": {"a": 4.079, "c": 8.079}, "sites": [["Zr", "2a", 0, 0, 0], ["Pd", "2c", 0, 0.5, 0.25], ["Pt", "2d", 0, 0.5, 0.75], ["Au", "2b", 0, 0, 0.5]], "relaxed_in": "r²SCAN", "starting_structure": "a calculated one from the Alexandria database"}, "values": {"filled_shells": {"Zr 4d": {"electrons_per_atom": 2.9, "centre_eV": -3.26, "lower_mark_eV": -6.4, "upper_mark_eV": -0.6}, "Pd 4d": {"electrons_per_atom": 9.3, "centre_eV": -3.33, "lower_mark_eV": -5.5, "upper_mark_eV": -1.8}, "Pt 5d": {"electrons_per_atom": 9.0, "centre_eV": -3.45, "lower_mark_eV": -5.8, "upper_mark_eV": -1.7}, "Au 5d": {"electrons_per_atom": 9.6, "centre_eV": -5.25, "lower_mark_eV": -6.4, "upper_mark_eV": -2.6}}, "states_at_the_fermi_level_per_eV_per_atom": 0.32, "mean_states_per_eV_per_atom_in_ranges_from_the_fermi_level": {"−1.5 to 0 eV": 0.41, "−0.3 to 0 eV": 0.32, "0 to 0.3 eV": 0.3, "0 to 1.5 eV": 0.52}, "shares_at_the_fermi_level_percent": {"Zr 4d": 46, "Pt 5d": 8, "Pd 4d": 7, "Au 5d": 6, "the rest": 33}, "states_at_the_fermi_level_per_eV_per_atom_of_its_element": {"Zr 4d": 0.58, "Pd 4d": 0.086, "Pt 5d": 0.1, "Au 5d": 0.07}}, "ground_state": {"method": "r²SCAN", "program": "our DFT code", "energy_above_hull_meV_per_atom": 9, "magnetic_order": "none"}, "notes_on_the_results": {"notes": ["Within 1.5 eV of the Fermi level the density of states, per eV and atom and averaged over about 0.1 eV, is highest (1.37) at the lower end of that range. Within 1.5 eV of the Fermi level it is lowest (0.28) at +0.45 eV."]}, "run_times": {"this_property": ["Our DFT code, r²SCAN single point with density of states (4 atoms, 10×10×10 k-mesh, 18×18×18 k-mesh for the density of states): 39 s on 4 vCPUs (AMD EPYC)."]}}